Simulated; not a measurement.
{"formula": "CdP2", "space_group": "Pna2_1", "property": "point defect", "of": {"defect": "O on P's site", "site": ["P", "4a", 0.0065, 0.726, 0.1489]}, "method": {"name": "HSE06 supercell at one k-point, with the atoms held where r²SCAN left them after a search in PBEsol, and corrected for its size", "program": "VASP 6.6.1, with our DFT code for the band gap and the permittivities, and pydefect 0.10.1 for the correction", "known_error": "Twenty donors' levels were 0.13 eV from measured ones on average, but the eight deeper than 0.1 eV were 0.3 off and the worst 1.2."}, "notes": ["Charges from +1 to −1 were calculated, in a supercell of 48 atoms whose images lie 10.9 Å apart. There, at one mean-value k-point, away from Γ, VASP relaxed eleven defect structures with PBEsol, and then, with r²SCAN, the best at each charge that the defect held. A relaxation stops, often at its first step in the second functional, once it is predicted to gain under 4 meV more in the first or 8 meV in the second, and that gain is counted. One that runs out of steps may have up to 50 meV left. The size correction (after Kumagai and Oba) uses a static permittivity of 10.4 to 11.0 by axis. Of two sites it is on the one that is lowest at a charge of +1, by 0.25 eV in PBEsol. Its other charges were started only there, and on another site its levels may differ.", "Only the nearest neighbours are listed, so longer bonds may be left out.", "The remaining notes are on the crystal's structure and ground state.", "The gap in r²SCAN is typically 20 to 30% too narrow, by our tests."], "caution": "Some of these results are doubtful; see the notes after them.", "values": {"host_band_gap_eV": 2.11, "stable_charges": [1, -1], "transition_levels": [{"charges": "+1/-1", "above_valence_band_eV": 1.16, "below_conduction_band_eV": 0.95}]}, "structure": {"cell": {"a": 9.931, "b": 5.434, "c": 5.202}, "sites": [["Cd", "4a", 0.1522, 0.1009, 0], ["P", "4a", 0.0065, 0.726, 0.1489], ["P", "4a", 0.12, 0.4409, 0.3456]], "relaxed_in": "r²SCAN", "starting_structure": "a measured one from the Crystallography Open Database"}, "ground_state": {"method": "r²SCAN", "program": "our DFT code", "energy_above_hull_meV_per_atom": 0, "magnetic_order": "none"}, "notes_on_the_results": {"notes": ["VASP then ran HSE06 on three of the defect's structures and on the perfect cell, with the atoms held. Those are the states that were stable in r²SCAN or might become so, and the hybrid hasn't tested any other charge. The valence-band top is the perfect cell's highest level, moved by r²SCAN's step from its k-point to the true top, and the gap of 2.1 eV is HSE06's by our DFT code.", "As the Fermi level rises through the gap, the defect's charge goes from +1 to −1. (+1/−1) lies 1.16 eV above the valence-band top and 0.95 eV below the conduction-band bottom. It takes more than one electron at once (negative U), and there the charge 0 lies 0.14 eV higher.", "Counting from the valence-band top, the study from r²SCAN's energies, in the same gap, has (+1/0) at 1.01 eV; (0/−1) at 1.02 eV.", "At a charge of +1, it has 2 P at 1.71 Å, where P had 2 P at 2.17 to 2.21 Å and 2 Cd at 2.59 to 2.62 Å, and lies 0.4 Å off the site. At a charge of −1, it has 1 P at 1.61 Å and 2 Cd at 2.35 to 2.42 Å, where P had 2 P at 2.17 to 2.21 Å and 2 Cd at 2.59 to 2.62 Å, and lies 0.9 Å off the site.", "Another form of this crystal is 1 meV per atom lower, so this one may be unstable to a distortion that this supercell can't hold."]}, "run_times": {"this_property": ["Our DFT code, r²SCAN single point (12 atoms, 36 k-points): 11 s on 4 vCPUs (AMD EPYC).", "Our DFT code, HSE06 single point with band energies (12 atoms, 54 k-points, bands at 8 k-points): 2.1 min on 16 vCPUs (AMD EPYC).", "Our DFT code, r²SCAN single point with band energies (12 atoms, 64 k-points, bands at 4 k-points): 14 s on 4 vCPUs (AMD EPYC).", "Our DFT code, r²SCAN DFPT Γ-point phonons, permittivity and Born charges with their ground state (12 atoms, 75 k-points, 75-point k-mesh for the density and further k-points of its own for the field's response): 48 s on 16 vCPUs (AMD EPYC).", "pydefect, finite-size charge corrections, 12 runs: 2 s each on 4 vCPUs (AMD EPYC), summing to 24 s.", "Its runs, timed or not, include those on the perfect crystal, and the semilocal search for the defect's structures."]}}